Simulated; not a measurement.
{"title": "W dissolved in Ni₂Al₃", "series": ["Guests in Ni₂Al₃, on the Al site", "Guests in Ni₂Al₃, on the Ni site", "W in intermetallic compounds, on a host atom's site"], "method": "Plane-wave PAW DFT in our DFT code, in a neutral periodic cell of the ideal crystal, of fixed size, at 0 K, with no zero-point energy or spin–orbit coupling. The learned potential PET-MAD-S 1.6 proposed starting structures, and gives none of the values. r²SCAN relaxed them with quicker settings: a 2×2×2 k-mesh, a smearing of 0.2 eV, coarser grids, larger cores for a host's late metals, and plane waves that fade out around 390 eV. r²SCAN's energies are single points at those structures, on a 6×6×6 mesh (interpolated from a coarser one) with that cutoff at 510 eV and a search for lower electronic and magnetic states, and are extrapolated from a smearing of 0.1 eV to none. PBEsol, RPBE and optB86b-vdW gave single points on the coarse mesh, with spin only where r²SCAN has moments and with those structures stretched to each one's own lattice, and take r²SCAN's correction for the mesh.", "definitions": "A solution energy is that of putting one guest atom in the crystal, and is positive where that costs energy. The guest comes from body-centred cubic W. A removed host atom goes to a reservoir at either of two limits. Each is where the host meets that pure element (face-centred cubic Ni; face-centred cubic Al) or, if that comes first, where the other element's vacancies cost nothing. Each method has its own limits, which are named as in r²SCAN. These are outer bounds, which ignore antisites, the host's other compounds and any that the guest would form. A relaxation volume is by how much the defect would swell the crystal at a fixed shape (which the bulk modulus also assumes), from the cell's pressure. The strain energy is roughly what that swelling would take off the solution energy, and hasn't been taken off. A route's highest saddle includes the making of any vacancy, and so is its activation energy in equilibrium, along its easiest direction. Routes and sites that aren't listed aren't compared, and may be lower.", "known_errors": "These solution energies haven't been checked against measurements. In compounds, activation energies were on average 51% off the measured ones, and 9 of 10 were too high. That misses our mark for the values. In tests, a final mesh 1.6 times as dense moved 9 solution energies by 0.03 eV on average (0.9% of their size, and 0.06 eV at most). Cells of twice the size moved 15 solution energies by 0.05 eV on average (1.4% of their size, and 0.19 eV at most). VASP in our DFT code's place moved 9 solution energies by 0.01 eV on average (0.3% of their size, and 0.03 eV at most).", "doubts": ["Some of these results are doubtful; see the notes after them."], "host": {"name": "Ni₂Al₃", "structure": "Ni₂Al₃ type", "space_group": "P-3m1 (164)", "r²SCAN lattice constants, Å": [4.005, 4.005, 4.869], "r²SCAN bulk modulus, GPa": 145, "supercell": "90 sites, at least 11.96 Å from their images", "formation energy, eV per atom": {"r²SCAN": -0.64, "PBEsol": -0.62, "RPBE": -0.6, "optB86b-vdW": -0.62}, "r²SCAN mean Bader charges, e": {"Ni": -2.75, "Al": 1.83}, "r²SCAN chemical potentials, in eV from the pure elements'": {"Ni-rich": {"Ni": 0.0, "Al": -1.06}, "Al-rich": {"Ni": -1.6, "Al": 0.0}}}, "sites": {"on the Ni site": {"solution energy, eV": {"against pure Ni": {"r²SCAN": 3.93, "PBEsol": 3.81, "RPBE": 3.51, "optB86b-vdW": 3.68}, "Ni-rich": {"r²SCAN": 3.93, "PBEsol": 3.81, "RPBE": 3.51, "optB86b-vdW": 3.68}, "Al-rich": {"r²SCAN": 2.33, "PBEsol": 2.26, "RPBE": 2.02, "optB86b-vdW": 2.14}}, "agreement": "r²SCAN, PBEsol, RPBE and optB86b-vdW put its value against pure Ni from 3.51 to 3.93 eV, a spread of 11% of r²SCAN's value.", "in r²SCAN": {"guest's nearest atoms' distances, Å": {"Al": [2.51, 2.54, 2.54, 2.54, 2.54, 2.63, 2.63, 2.63], "Ni": [2.67, 2.67, 2.67]}, "guest's Bader charge, e": -3.62, "guest's Bader volume, Å³": 33.1, "guest's moment, μB": 0.0, "relaxation volume, Å³": 12.8, "those distances in the perfect crystal, Å": {"Al": [2.42, 2.42, 2.42, 2.42, 2.44, 2.52, 2.52, 2.52], "Ni": [2.72, 2.72, 2.72]}, "guest's distance from the site, Å": 0.06, "largest move of a host atom, Å": 0.14, "strain energy of the fixed cell, eV": 0.06, "atoms around the guest (x y z from it, Å)": "Al 0.00 0.00 -2.51; Al 0.00 0.00 2.54; Al 2.10 1.22 -0.74; Al 0.00 -2.43 -0.73; Al -2.10 1.21 -0.73; Al 0.00 2.38 1.11; Al 2.06 -1.19 1.12; Al -2.06 -1.19 1.11; Ni 1.99 -1.15 -1.36; Ni 0.00 2.30 -1.36; Ni -1.99 -1.15 -1.36"}}, "on the Al site": {"solution energy, eV": {"against pure Al": {"r²SCAN": 2.58, "PBEsol": 2.51, "RPBE": 2.41, "optB86b-vdW": 2.53}, "Ni-rich": {"r²SCAN": 1.52, "PBEsol": 1.47, "RPBE": 1.41, "optB86b-vdW": 1.5}, "Al-rich": {"r²SCAN": 2.58, "PBEsol": 2.51, "RPBE": 2.41, "optB86b-vdW": 2.53}}, "agreement": "r²SCAN, PBEsol, RPBE and optB86b-vdW put its value against pure Al from 2.41 to 2.58 eV, a spread of 7% of r²SCAN's value.", "in r²SCAN": {"guest's nearest atoms' distances, Å": {"Ni": [2.41, 2.45, 2.45, 2.45, 2.46], "Al": [2.78, 2.78, 2.78, 2.89, 2.89, 2.89]}, "guest's Bader charge, e": 0.27, "guest's Bader volume, Å³": 18.5, "guest's moment, μB": 0.0, "relaxation volume, Å³": 3.1, "those distances in the perfect crystal, Å": {"Ni": [2.42, 2.44, 2.52, 2.52, 2.52], "Al": [2.73, 2.73, 2.73, 2.88, 2.88, 2.88]}, "guest's distance from the site, Å": 0.02, "largest move of a host atom, Å": 0.06, "strain energy of the fixed cell, eV": 0.0, "atoms around the guest (x y z from it, Å)": "Ni 0.00 0.00 2.41; Ni -1.95 1.13 -0.96; Ni 1.95 1.13 -0.96; Ni 0.00 -2.25 -0.96; Ni 0.00 0.00 -2.46; Al 2.03 1.17 1.49; Al -2.03 1.17 1.49; Al 0.00 -2.35 1.49; Al 0.00 2.34 -1.70; Al -2.02 -1.17 -1.70; Al 2.02 -1.17 -1.70", "each Wyckoff site's energy over the lowest, with the quicker settings, eV": [["1a", 0.28], ["2d", 0.0]]}}}, "compared": {"Ni-rich": {"lowest of these sites": {"r²SCAN": "Al site", "PBEsol": "Al site", "RPBE": "Al site", "optB86b-vdW": "Al site"}, "each route's highest saddle over the guest on its lowest site, eV": {"by Ni vacancies": {"r²SCAN": 6.17, "PBEsol": 5.96, "RPBE": 5.51, "optB86b-vdW": 5.69}, "by Al vacancies": {"r²SCAN": 3.1, "PBEsol": 2.97, "RPBE": 2.68, "optB86b-vdW": 2.78}}, "lowest of these routes": {"r²SCAN": "by Al vacancies", "PBEsol": "by Al vacancies", "RPBE": "by Al vacancies", "optB86b-vdW": "by Al vacancies"}}, "Al-rich": {"lowest of these sites": {"r²SCAN": "Ni site", "PBEsol": "Ni site", "RPBE": "Ni site", "optB86b-vdW": "Ni site"}, "each route's highest saddle over the guest on its lowest site, or in a pair with a vacancy where that lies lower, eV": {"by Ni vacancies": {"r²SCAN": 2.58, "PBEsol": 2.43, "RPBE": 2.22, "optB86b-vdW": 2.31}, "by Al vacancies": {"r²SCAN": 4.84, "PBEsol": 4.62, "RPBE": 4.35, "optB86b-vdW": 4.54}}, "such a pair's depth under the lowest site, with its vacancy paid for and with no clusters, eV": {"on Ni sites": {"r²SCAN": 0.42, "PBEsol": 0.36, "RPBE": 0.3, "optB86b-vdW": 0.35}}, "lowest of these routes": {"r²SCAN": "by Ni vacancies", "PBEsol": "by Ni vacancies", "RPBE": "by Ni vacancies", "optB86b-vdW": "by Ni vacancies"}}}, "notes_on_the_results": {"doubts": ["The route by Ni vacancies has doubts, which its own record lists."]}, "run_times": ["r²SCAN relaxation of the perfect supercell, in our DFT code (90 atoms): 26 s on 16 vCPUs (AMD EPYC).", "r²SCAN single points at the full cutoff, on the fine mesh with a search for lower electronic states, and on the coarse mesh, in our DFT code, 3 runs (90 atoms): 25 to 40 s each on one H100.", "single points in PBEsol, RPBE, optB86b-vdW, in our DFT code, 3 runs (90 atoms): 9 to 13 s each on one H100.", "relaxations of a reference crystal or molecule in each functional, in our DFT code, 8 runs (1 to 5 atoms): 6 to 34 s each on 8 vCPUs (AMD EPYC, Intel Xeon).", "a search for single sites' forms with the learned potential PET-MAD-S 1.6, which only proposes structures, 2 runs (90 atoms): 66 to 92 s each on 4 vCPUs (Intel Xeon).", "r²SCAN relaxations of one site, in our DFT code, 2 runs (90 atoms): 83 to 179 s each on 8 vCPUs (AMD EPYC 9755)."]}